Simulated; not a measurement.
{"formula": "LaAgGa6", "space_group": "P4/mmm", "property": "plasma frequency and Fermi velocity", "method": {"name": "r²SCAN", "program": "The DFT code and BoltzTraP2 26.3.1", "known_error": "In our tests on 28 metals, its plasma frequencies missed the measured ones by 13% in the median and were mostly too high, most of all in the magnets Fe and FeSn, at 1.7 and 2.6 times the measured."}, "notes": ["BoltzTraP2 interpolated the bands from 5775 irreducible k-points. The sums over the Fermi surface are at 300 K, without spin–orbit coupling. The plasma frequency is Drude's, unscreened. All electrons are taken to have one mean free path λ, which isn't calculated. Correlations that make electrons heavier are left out."], "structure": {"cell": {"a": 4.54, "c": 7.67}, "sites": [["La", "1a", 0, 0, 0], ["Ag", "1b", 0, 0, 0.5], ["Ga", "2h", 0.5, 0.5, 0.159], ["Ga", "4i", 0, 0.5, 0.3245]], "relaxed_in": "r²SCAN", "starting_structure": "a calculated one from the Alexandria database"}, "values": {"plasma_frequency_eV": 4.32, "rms_fermi_velocity_1e5_m_per_s": 8.04, "resistivity_times_mean_free_path_1e-16_ohm_m2": 22.9, "lowest_plasma_frequency_eV": 3.4, "highest_plasma_frequency_eV": 4.71, "resistivity_times_mean_free_path_along_best_axis_1e-16_ohm_m2": 19.8, "resistivity_times_mean_free_path_along_worst_axis_1e-16_ohm_m2": 33.6}, "ground_state": {"method": "r²SCAN", "program": "dft", "energy_above_hull_meV_per_atom": 0, "magnetic_order": "none"}, "notes_on_the_results": {"notes": ["The plasma frequency is 4.71 eV in the ab plane and 3.40 along c, with a root mean square of 4.32. On their own k-mesh, these sums have 0.22 states per eV and atom at the Fermi level.", "The resistivity times λ is 19.8 × 10⁻¹⁶ Ω m² in the ab plane and 33.6 along c, with a harmonic mean of 22.9."]}, "run_times": {"this_property": ["r²SCAN single point with band energies, 2 runs (8 atoms, 294 k-points): 14 s (bands at 60 k-points) and 16 s (bands at 129 k-points) on 4 vCPUs (AMD EPYC).", "r²SCAN single point with band energies, 11 runs (8 atoms, 294 k-points): from 8 s (bands at 320 k-points) to 51 s (bands at 2,079 k-points) on 16 vCPUs (AMD EPYC), summing to 4.2 min.", "BoltzTraP2, band interpolation and Boltzmann transport, 5 runs (8 atoms, 5 bands): from 6 s (60 irreducible k-points) to 38 s (2,079 irreducible k-points) on 4 vCPUs (Intel Xeon), summing to 72 s.", "BoltzTraP2, band interpolation and Boltzmann transport (8 atoms, 5 bands, 5,775 irreducible k-points): 2.6 min on 32 vCPUs (AMD EPYC).", "Together these used 2.6 vCPU-hours."]}}